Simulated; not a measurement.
{"formula": "BaNi4Sb12", "space_group": "Im-3", "property": "Mössbauer parameters", "of": {"nucleus": "121Sb"}, "method": {"name": "r²SCAN", "program": "dft", "known_error": "In our tests its isomer shifts missed 16 measured ones by 0.5 mm/s on average, and its quadrupole couplings missed 83 measured ones of various elements, three of them Sb's, by 10% in the median."}, "notes": ["The parameters are for atoms at rest. Velocities are for the γ ray of 37.13 keV. The coupling is eQVzz, for the ground level's tabulated quadrupole moment Q of −543 mb (Stone, IAEA, INDC(NDS)-0833, 2021).", "The isomer shift is against InSb, from the density at the nucleus by a straight line that is fitted to the measured shifts of 16 sites. In our tests that line put InSb itself at +0.47 mm/s, and not at zero. How well it ranks similar crystals hasn't been tested.", "Spin–orbit coupling is left out, which can move the gradients at and beside Sb. In our tests it moved some heavy elements' by next to nothing, and Bi's in Bi₂Se₃ by over half."], "structure": {"cell": {"a": 9.315}, "sites": [["Ba", "2a", 0, 0, 0], ["Ni", "8c", 0.25, 0.25, 0.25], ["Sb", "24g", 0, 0.1626, 0.3423]], "relaxed_in": "r²SCAN", "starting_structure": "a calculated one from the Alexandria database"}, "values": {"sites": {"Sb": {"isomer_shift_mm_per_s": -1.62, "quadrupole_coupling_mm_per_s": 3.86, "Vzz_1e21_V_per_m2": -8.81, "asymmetry": 0.48, "Vzz_axis": "along ⟨100⟩"}}}, "ground_state": {"method": "r²SCAN", "program": "dft", "energy_above_hull_meV_per_atom": 52, "magnetic_order": "none"}, "notes_on_the_results": {"notes": ["By Löwdin's projections, Sb's valence shell holds 1.74 s and 3.31 p electrons, of which the p orbital along the axis of Vzz holds 1.19 electrons, and the two across it 1.06 each on average. These counts move charge from anions to cations, so they compare only between sites with like neighbours, and to about 0.03 electron. In our tests an imbalance of under 0.2 electron followed the gradient poorly. In a few test crystals an s electron was worth about −19 mm/s of shift, and a p electron +1."]}, "run_times": {"this_property": ["r²SCAN single point with electric field gradients (17 atoms, 8×8×8 k-mesh): 25 s on 16 vCPUs (Intel Xeon).", "r²SCAN single point with electric field gradients (17 atoms, 6×6×6 k-mesh): 30 s on 4 vCPUs (Intel Xeon).", "r²SCAN single point (17 atoms, 6×6×6 k-mesh): 43 s on 4 vCPUs (Intel Xeon).", "Together these used 12 vCPU-minutes."]}}